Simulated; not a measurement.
{"formula": "RbBrO3", "space_group": "R3m", "property": "infrared spectrum", "method": {"name": "r²SCAN, from the harmonic vibrations at Γ and the Born charges", "program": "dft", "known_error": "In our tests of r²SCAN on 200 measured infrared and Raman lines of 41 crystals, half of the frequencies were within 1.6% and nine in ten within 7%, soft ones worst, but no intensity was compared with a measurement."}, "notes": ["By symmetry, the optical modes are 3A1 + 4E, seen in both Raman and infrared spectra; and A2, seen in neither.", "Only a few kinds of bond are examined in naming a mode's motion, so it may also stretch others.", "The lines are at their harmonic, transverse frequencies. Stability away from Γ wasn't calculated. Intensities are areas, averaged over directions and for a mole of the formula as it's written. A relative one has the largest as 100, and is null where symmetry forbids the line. Brackets give the direction of the field that is absorbed. Only the main shares of the kinetic energy are given.", "The remaining notes are on the crystal's structure and ground state.", "The gap in r²SCAN is typically 20 to 30% too narrow, by our tests."], "caution": "The crystal's structure or ground state is in some doubt; see the notes after the results.", "values": {"infrared_active_lines": 7, "strongest_line_cm-1": 770, "its_intensity_km_per_mol": 1058, "total_intensity_km_per_mol": 1443, "highest_polar_longitudinal_frequency_cm-1": 836, "lines": [{"frequency_cm-1": 76, "symmetry": "A1 (∥ c)", "relative_intensity": 3, "raman_active": true, "kinetic_energy": "Rb 60%, Br 25%, O 15%"}, {"frequency_cm-1": 92, "symmetry": "E (⊥ c)", "relative_intensity": 6, "raman_active": true, "kinetic_energy": "Rb 60%, Br 24%, O 16%"}, {"frequency_cm-1": 127, "symmetry": "A2", "relative_intensity": null, "raman_active": false, "kinetic_energy": "O 100%", "motion": "turns BrO₃ groups"}, {"frequency_cm-1": 157, "symmetry": "E (⊥ c)", "relative_intensity": 3, "raman_active": true, "kinetic_energy": "O 93%", "motion": "turns BrO₃ groups"}, {"frequency_cm-1": 350, "symmetry": "E (⊥ c)", "relative_intensity": 9, "raman_active": true, "kinetic_energy": "O 89%", "motion": "bends BrO₃ groups"}, {"frequency_cm-1": 415, "symmetry": "A1 (∥ c)", "relative_intensity": 10, "raman_active": true, "kinetic_energy": "O 74%, Br 26%", "motion": "bends BrO₃ groups"}, {"frequency_cm-1": 770, "symmetry": "E (⊥ c)", "relative_intensity": 100, "raman_active": true, "kinetic_energy": "O 80%, Br 20%", "motion": "stretches Br–O antisymmetrically"}, {"frequency_cm-1": 801, "symmetry": "A1 (∥ c)", "relative_intensity": 6, "raman_active": true, "kinetic_energy": "O 89%", "motion": "stretches Br–O symmetrically"}]}, "structure": {"cell": {"a": 6.204, "c": 8.099}, "sites": [["Rb", "3a", 0, 0, 0], ["Br", "3a", 0, 0, 0.4731], ["O", "9b", 0.1409, 0.8591, 0.3877]], "relaxed_in": "r²SCAN", "starting_structure": "a calculated one from the Materials Project"}, "ground_state": {"method": "r²SCAN", "program": "dft", "energy_above_hull_meV_per_atom": 134, "magnetic_order": "none"}, "notes_on_the_results": {"notes": ["The Born charges, as means over directions and each element's atoms, are 1.25 for Rb, 2.55 for Br and −1.27 for O. A line's dipole needn't follow from the mean Born charges, since their principal values run from 1.52 to 3.07 for Br and from −2.16 to −0.77 for O.", "The remaining notes are on the crystal's structure and ground state.", "Learned potentials relaxed some other structures of this formula and put them higher, and DFT didn't calculate them, so one may still be lower."]}, "run_times": {"this_property": ["r²SCAN DFPT Γ-point phonons, permittivity and Born charges with their ground state (5 atoms, 108 k-points, further k-points of its own for the field's response): 31 s on 4 vCPUs (Intel Xeon)."]}}